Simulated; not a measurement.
{"formula": "Ni7(TeO3)6Cl2", "space_group": "R-3", "property": "refractive index and optical absorption", "method": {"name": "r²SCAN+U by independent particles, moved to HSE06's gap, without excitons, local fields, phonons or spin–orbit coupling", "program": "dft", "known_error": "We have no test on magnets, and in our tests on 54 other crystals with direct gaps over 1.2 eV, it missed the refractive index measured below the gap by 3% on average."}, "notes": ["In a magnet one shift for all transitions is crude, and those within an ion's own shell, which colour many such crystals, are missing. If p, d or f levels of Te form a band edge, spin–orbit coupling mixes them, which can brighten a weak or forbidden transition, though not one that parity forbids.", "The onsets share the error of HSE06's gap. In our tests on 44 magnetic insulators of 3d metals, HSE06 missed the measured gap, mostly an edge of absorption, by 0.7 eV on average, and was usually too wide.", "The remaining notes are on the crystal's structure and ground state.", "In our tests on oxides of divalent Mn or Ni, the gap in r²SCAN with a U was mostly too narrow, by up to 1.8 eV.", "r²SCAN+U can choose the wrong magnetic order, or give one to a crystal that really has none."], "structure": {"cell": {"a": 11.199, "c": 13.491}, "sites": [["Ni", "3a", 0, 0, 0], ["Ni", "18f", 0.0572, 0.1919, 0.8238], ["Te", "18f", 0.0256, 0.5651, 0.269], ["Cl", "6c", 0, 0, 0.2932], ["O", "18f", 0.0094, 0.5693, 0.408], ["O", "18f", 0.0198, 0.6139, 0.9139], ["O", "18f", 0.0488, 0.164, 0.0955]], "relaxed_in": "r²SCAN+U (U = 2.4 eV on Ni)", "starting_structure": "a measured one from the Crystallography Open Database"}, "values": {"refractive_index_at_long_wavelengths": 2.0, "electronic_permittivity": 3.99, "refractive_index_at_589_nm": 2.05, "refractive_index_at_589_nm_by_polarisation": {"across c": 2.04, "along c": 2.08}, "birefringence_at_long_wavelengths": 0.032, "birefringence_at_589_nm": 0.037, "abbe_number": 27, "onset_of_direct_absorption_at_1_per_μm_eV": 4.45, "onset_above_band_gap_eV": 0.13, "onset_of_direct_absorption_at_10_per_μm_eV": 4.98, "direct_absorption_at_589_nm_per_μm": 0, "efficiency_of_an_ideal_solar_cell_0.5_μm_thick_by_direct_absorption_percent": 0.0}, "ground_state": {"method": "r²SCAN+U", "program": "dft", "energy_above_hull_meV_per_atom": 0, "magnetic_order": "antiferromagnetic"}, "notes_on_the_results": {"notes": ["Every transition is moved up by 0.99 eV, which makes the least direct gap 4.42 eV, as in HSE06. The band gap in HSE06 is 4.32 eV, and without phonons nothing is absorbed between the two.", "The transition across r²SCAN+U's least direct gap is forbidden or nearly so: its Kane energy 2|p|²/m is under 0.01 eV. The first transition at that point whose mean Kane energy is 1 eV or more lies 0.96 eV higher.", "The polarisations' onsets lie close together: their spread, from where one reaches 1 per μm to where all do, is 0.02 eV.", "Up to 11 eV, the mean ε₂, smoothed by 0.1 eV, has a peak of 5.3 at 6.6 eV."]}, "run_times": {"this_property": ["HSE06 single point with band energies (66 atoms, 9 k-points, bands at 1 k-point, spin-polarised): 82 s on 32 vCPUs (AMD EPYC).", "r²SCAN+U single point with independent-particle optics (66 atoms, 50 k-points, 618 bands, k·p interpolation between the k-points, spin-polarised): 5.0 min on 16 vCPUs (AMD EPYC).", "r²SCAN+U single point with independent-particle optics (66 atoms, 50 k-points, 1 k-point for the optics, 175 empty bands, spin-polarised): 4.6 min on 16 vCPUs (AMD EPYC).", "Together these used 3.3 vCPU-hours."]}}